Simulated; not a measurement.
{"material": "amorphous As₁₇Ge₁₁Si₁₀Se₆₂", "family": "infrared chalcogenide glasses", "design": {"base": "Se", "second": "As", "second_percent": 17, "third": "Si", "third_percent": 10, "fourth": "Ge", "fourth_percent": 11}, "nominal_atomic_percent": {"As": 17.0, "Ge": 11.0, "Se": 62.0, "Si": 10.0}, "method": "One cell of this glass, which learned potentials quenched from the melt and DFT then relaxed. One cell's values scatter about the glass's. The melts were cooled under a load, which was chosen to bring six trial glasses near their measured densities. So fast a quench leaves more disorder than a real glass has, and the composition may really crystallise or unmix. VASP then calculated the cells in r²SCAN+rVV10 at one k-point, without spin. A cell counts as relaxed if no force is over 0.15 eV/Å. A learned potential proposes how the ions follow a strain or a field, and directions in which it slides are pinned. That can leave one cell's modulus a fifth too high. The moduli are Voigt's averages, an upper bound. Neighbours are counted within 0.4 Å of the sum of their covalent radii but not across four-membered rings, and their means are over the atoms. The mean bond length averages each kind of bond's median. The formation energy is from the elements' crystals and molecules, whose runs had their own cutoff and k-meshes, with no correction. The electrons' responses are plain r²SCAN's. The spectrum is of independent electrons on a finer mesh, with the empty bands raised by HSE06's shift. Tauc's line is fitted where α is 100,000 to 400,000 per cm. The index is at 1550 nm, from that spectrum alone. The index leaves out the defects' absorption, below the Tauc gap or under 0.25 eV in r²SCAN. A nearly gapless cell's index can be a fifth from the others'.", "check_against_measurements": {"summary": "Against measurements on chalcogenide films and glasses, this method's mean error, and its root-mean-square error in a change, were: density 3% low and 4% (32 cases, and 1 with no value); Young's modulus 14% low and 20% (32 cases); index 7% high and 11% (18 cases); dielectric constant κ 4% high and 24% (8 cases, and 2 with no value); Tauc gap 22% low and 29% (27 cases). Over amorphous materials of all sorts, they were 1% high and 2% for 50 bond lengths, and 1% high and 13% for 53 coordination numbers. Between like materials the Tauc gap did no better than predicting no change. There were too few cases to judge dielectric constant κ. No formation energy or thermal conductivity was compared.", "properties": {"density": {"bar": "met", "least_change_taken_as_resolved": "10%"}, "Young's modulus": {"bar": "missed, with an error in a change of 20%, against a bar of 13% and 44% for predicting no change", "least_change_taken_as_resolved": "22%"}, "refractive index": {"bar": "missed, with an error in a change of 11%, against a bar of 3.5% and 22% for predicting no change", "least_change_taken_as_resolved": "13%"}, "mean bond length": {"bar": "missed, with an error in a change of 2.7% among films, against a bar of 2% and 22% for predicting no change", "least_change_taken_as_resolved": "4%"}, "mean coordination number": {"bar": "missed, with an error in a change of 13% (15% among films), against a bar of 10% and 69% for predicting no change", "least_change_taken_as_resolved": "17%"}}, "failed": {"Tauc gap, between like materials": "an error in a change of 29%, against a bar of 9% and 24% for predicting no change"}}, "atoms_in_the_cell": {"As": 16, "Ge": 11, "Se": 61, "Si": 10}, "density_g_per_cm3": 3.95, "youngs_modulus_gpa": 15.107, "mean_coordination": 2.592, "mean_bond_length_angstrom": 2.372, "formation_energy_ev_per_atom": -0.216, "static_dielectric_constant": 7.371, "refractive_index": 2.43, "tauc_gap_ev": 1.981, "bulk_modulus_gpa": 12.336, "shear_modulus_gpa": 5.829, "electronic_dielectric_constant": 5.757, "hse06_gap_between_levels_at_gamma_ev": 2.092, "failures": [], "structure_from_the_learned_potential": {"cubic_cell_side_angstrom": 14.42, "positions_angstrom": {"As": [[7.977, 3.999, 2.748], [0.902, 3.841, 3.768], [2.148, 2.768, 12.444], [13.217, 7.811, 14.289], [5.36, 9.959, 13.292], [9.426, 9.684, 4.672], [7.23, 9.458, 2.131], [1.772, 1.632, 4.537], [3.685, 10.824, 11.707], [12.425, 2.72, 5.75], [12.328, 2.782, 8.237], [1.972, 10.327, 3.789], [5.414, 9.259, 3.848], [10.418, 3.856, 2.574], [10.703, 10.966, 7.894], [12.565, 12.058, 4.762]], "Ge": [[4.094, 13.753, 9.229], [5.889, 0.371, 7.027], [13.949, 0.821, 5.219], [5.815, 1.274, 11.876], [4.027, 6.733, 5.754], [6.332, 3.715, 5.728], [1.677, 8.196, 7.18], [11.675, 14.114, 10.081], [6.816, 0.786, 3.741], [7.383, 12.399, 13.123], [1.506, 12.119, 6.862]], "Se": [[12.33, 6.081, 10.955], [7.483, 2.115, 7.047], [12.909, 10.204, 14.051], [14.031, 4.487, 5.658], [3.807, 10.098, 2.251], [3.876, 14.332, 11.529], [7.301, 5.679, 1.162], [6.889, 0.374, 1.405], [12.623, 14.137, 3.579], [8.077, 11.285, 3.46], [14.227, 13.788, 7.139], [3.013, 4.687, 11.293], [4.698, 4.828, 7.045], [11.596, 10.837, 2.887], [14.127, 8.012, 2.12], [8.057, 8.724, 6.443], [0.824, 7.239, 13.085], [4.026, 8.576, 7.288], [2.114, 0.764, 2.343], [1.652, 10.989, 13.025], [7.871, 0.146, 12.271], [5.946, 6.382, 11.885], [6.123, 13.427, 5.111], [13.529, 2.95, 2.41], [10.287, 4.099, 8.353], [8.839, 7.963, 3.089], [3.049, 8.683, 10.767], [6.383, 13.336, 8.82], [6.235, 2.908, 10.209], [2.94, 12.203, 4.996], [0.003, 3.016, 11.338], [5.097, 6.87, 3.68], [3.664, 0.998, 7.597], [0.709, 11.717, 2.286], [10.296, 12.172, 10.004], [13.929, 13.656, 10.691], [0.956, 6.685, 8.912], [1.709, 6.881, 5.206], [0.212, 10.056, 6.87], [10.486, 12.479, 5.99], [7.032, 10.602, 11.623], [9.139, 4.37, 12.511], [13.683, 9.631, 10.564], [2.651, 11.881, 8.95], [11.285, 1.239, 11.846], [1.592, 3.886, 0.103], [11.062, 5.702, 1.19], [14.394, 0.331, 14.088], [11.095, 0.735, 8.046], [8.693, 6.912, 9.561], [8.324, 10.508, 7.961], [5.34, 2.844, 13.619], [10.455, 13.587, 0.538], [9.193, 0.976, 4.008], [11.882, 7.639, 7.856], [5.475, 12.073, 0.064], [9.338, 11.644, 14.249], [5.201, 2.534, 4.022], [8.088, 5.064, 4.904], [9.075, 7.8, 13.231], [10.273, 2.299, 0.722]], "Si": [[13.508, 10.184, 1.839], [5.203, 4.217, 11.775], [9.14, 0.601, 1.737], [8.242, 6.294, 11.698], [9.206, 5.804, 14.318], [13.391, 7.587, 9.585], [0.687, 2.036, 1.041], [10.834, 6.117, 9.227], [13.564, 1.051, 12.053], [1.109, 9.124, 11.858]]}}, "structure_relaxed_by_dft": {"cubic_cell_side_angstrom": 14.395, "positions_angstrom": {"As": [[7.931, 4.025, 2.685], [0.838, 3.888, 3.798], [2.169, 2.799, 12.522], [13.13, 7.777, 14.219], [5.23, 9.896, 13.321], [9.5, 9.642, 4.695], [7.316, 9.467, 2.109], [1.784, 1.709, 4.572], [3.661, 10.848, 11.695], [12.38, 2.691, 5.805], [12.305, 2.731, 8.286], [1.987, 10.307, 3.807], [5.47, 9.253, 3.817], [10.396, 3.877, 2.581], [10.698, 10.979, 7.9], [12.488, 12.048, 4.765]], "Ge": [[4.02, 13.725, 9.211], [5.849, 0.327, 6.976], [13.957, 0.828, 5.266], [5.804, 1.285, 11.826], [4.079, 6.721, 5.727], [6.355, 3.675, 5.715], [1.707, 8.19, 7.171], [11.614, 14.061, 10.101], [6.847, 0.768, 3.682], [7.342, 12.348, 13.087], [1.495, 12.104, 6.873]], "Se": [[12.299, 6.068, 10.919], [7.483, 2.045, 7.031], [12.808, 10.178, 14.015], [13.994, 4.479, 5.742], [3.812, 10.057, 2.262], [3.8, 0.019, 11.486], [7.333, 5.76, 1.126], [6.953, 0.342, 1.348], [12.66, 14.122, 3.591], [8.179, 11.275, 3.474], [14.195, 13.76, 7.176], [3.027, 4.728, 11.365], [4.711, 4.797, 7.021], [11.543, 10.92, 2.805], [13.995, 7.978, 2.109], [8.084, 8.686, 6.441], [0.782, 7.228, 13.028], [4.061, 8.577, 7.256], [2.065, 0.759, 2.39], [1.599, 10.985, 12.984], [7.838, 0.108, 12.181], [5.974, 6.397, 11.885], [6.141, 13.383, 5.048], [13.437, 2.896, 2.483], [10.255, 4.043, 8.399], [8.879, 7.944, 3.081], [2.986, 8.738, 10.663], [6.28, 13.205, 8.744], [6.252, 2.949, 10.185], [2.903, 12.229, 4.989], [0.071, 2.983, 11.308], [5.208, 6.857, 3.683], [3.614, 0.963, 7.538], [0.691, 11.656, 2.294], [10.212, 12.133, 10.028], [13.856, 13.577, 10.754], [0.957, 6.679, 8.901], [1.752, 6.856, 5.193], [0.222, 10.031, 6.842], [10.374, 12.452, 5.952], [6.939, 10.473, 11.659], [9.178, 4.385, 12.49], [13.601, 9.631, 10.52], [2.573, 11.855, 8.991], [11.262, 1.304, 11.794], [1.513, 3.922, 0.185], [11.095, 5.693, 1.187], [14.351, 0.352, 14.088], [11.073, 0.694, 8.042], [8.638, 6.835, 9.485], [8.357, 10.425, 8.03], [5.37, 2.841, 13.6], [10.467, 13.578, 0.41], [9.212, 1.005, 3.958], [11.852, 7.595, 7.807], [5.482, 12.012, 0.124], [9.324, 11.618, 14.192], [5.236, 2.524, 3.973], [8.11, 5.026, 4.88], [9.147, 7.826, 13.13], [10.332, 2.329, 0.704]], "Si": [[13.443, 10.168, 1.817], [5.222, 4.241, 11.774], [9.208, 0.602, 1.673], [8.268, 6.29, 11.65], [9.251, 5.854, 14.274], [13.355, 7.581, 9.546], [0.645, 2.041, 1.098], [10.803, 6.086, 9.195], [13.535, 1.057, 12.047], [1.059, 9.122, 11.807]]}}, "run_times": ["melt and quench on a learned NEP in LAMMPS, and an anneal on PET-MAD-S 1.6, 6 runs (98 to 102 atoms): 721 to 1,722 s each on 4 vCPUs (AMD EPYC, Intel Xeon).", "r²SCAN+rVV10 relaxation in VASP, 6 runs (98 to 102 atoms): 366 to 1,539 s each on 16 vCPUs (AMD EPYC, Intel Xeon).", "r²SCAN response to a field in VASP, 4 runs (98 to 102 atoms): 1,099 to 1,955 s each on 16 vCPUs (AMD EPYC, Intel Xeon).", "r²SCAN+rVV10 force constants in VASP, 4 runs (98 to 102 atoms): 401 to 888 s each on 16 vCPUs (AMD EPYC, Intel Xeon).", "r²SCAN+rVV10 elastic constants in VASP, 6 runs (98 to 102 atoms): 977 to 1,272 s each on 16 vCPUs (AMD EPYC, Intel Xeon).", "HSE06 levels in VASP, 4 runs (98 to 102 atoms): 158 to 225 s each on 16 vCPUs (AMD EPYC, Intel Xeon).", "r²SCAN optical spectrum in VASP, 4 runs (98 to 102 atoms): 585 to 1,016 s each on 16 vCPUs (AMD EPYC, Intel Xeon)."]}